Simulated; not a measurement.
{"formula": "CaMg14Zr", "space_group": "P4/mmm", "property": "electric field gradients and quadrupole couplings", "method": {"name": "r²SCAN", "program": "dft", "known_error": "In our tests on 74 crystals, 83 quadrupole couplings of various elements lay typically 10% from the measured ones, and within 25% four times in five, though small ones can be far off."}, "notes": ["The gradients are for atoms at rest. Vzz is the tensor's principal value of largest size. A coupling is the size of eQVzz/h, for the isotope's tabulated quadrupole moment Q (Stone, IAEA, INDC(NDS)-0833, 2021). A site's number counts its element's sites in the structure's order."], "caution": "Some of these results are doubtful; see the notes after them.", "values": {"sites": {"Ca": {"Vzz_1e21_V_per_m2": 0.26, "asymmetry": 0.0, "isotope": "43Ca", "quadrupole_coupling_size_MHz": 0.259, "highest_NQR_line_MHz": 0.056}, "Mg1": {"Vzz_1e21_V_per_m2": -0.41, "asymmetry": 0.0, "Vzz_axis": "along c", "isotope": "25Mg", "quadrupole_coupling_size_MHz": 2.0, "highest_NQR_line_MHz": 0.599}, "Mg2": {"Vzz_1e21_V_per_m2": -0.11, "asymmetry": 0.0, "Vzz_axis": "along c", "isotope": "25Mg", "quadrupole_coupling_size_MHz": 0.546, "highest_NQR_line_MHz": 0.164}, "Mg3": {"Vzz_1e21_V_per_m2": 0.96, "asymmetry": 0.53, "Vzz_axis": "along c", "isotope": "25Mg", "quadrupole_coupling_size_MHz": 4.6, "highest_NQR_line_MHz": 1.32}, "Mg4": {"Vzz_1e21_V_per_m2": -1.28, "asymmetry": 0.21, "Vzz_axis": "at right angles to c (towards a neighbouring Zr)", "isotope": "25Mg", "quadrupole_coupling_size_MHz": 6.18, "highest_NQR_line_MHz": 1.84}, "Mg5": {"Vzz_1e21_V_per_m2": -0.54, "asymmetry": 0.08, "Vzz_axis": "along its bonds to Mg and Zr", "isotope": "25Mg", "quadrupole_coupling_size_MHz": 2.59, "highest_NQR_line_MHz": 0.775}, "Zr": {"Vzz_1e21_V_per_m2": -0.71, "asymmetry": 0.0, "isotope": "91Zr", "quadrupole_coupling_size_MHz": 3.03, "highest_NQR_line_MHz": 0.909}}}, "structure": {"cell": {"a": 6.802, "c": 8.051}, "sites": [["Ca", "1a", 0, 0, 0], ["Mg", "1b", 0, 0, 0.5], ["Mg", "1d", 0.5, 0.5, 0.5], ["Mg", "2e", 0, 0.5, 0.5], ["Mg", "2f", 0, 0.5, 0], ["Mg", "8r", 0.2601, 0.2601, 0.2596], ["Zr", "1c", 0.5, 0.5, 0]], "relaxed_in": "r²SCAN", "starting_structure": "a calculated one from the Alexandria database"}, "ground_state": {"method": "r²SCAN", "program": "dft", "energy_above_hull_meV_per_atom": 45, "magnetic_order": "none"}, "notes_on_the_results": {"notes": ["At Ca and Zr, a coarser mesh of k-points may change the gradient by up to a quarter, or by 0.04 × 10²¹ V/m² where it is small."]}, "run_times": {"this_property": ["r²SCAN single point with electric field gradients (16 atoms, 490 k-points): 10 s on 16 vCPUs (AMD EPYC).", "r²SCAN single point with electric field gradients (16 atoms, 250 k-points): 13 s on 4 vCPUs (AMD EPYC).", "Together these used 3.5 vCPU-minutes."]}}